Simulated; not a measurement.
{"formula": "EuSiF6", "space_group": "R-3m", "property": "relaxed structure and formation energy", "method": {"name": "r²SCAN", "program": "dft", "known_error": "On oxides and halides in our tests, it missed measured formation enthalpies by 0.07 eV per atom and volumes by 1% on average. Its competing phases and elements may have used any of our builds. Put on one zero, their energies agreed within 0.13 meV per atom in nine of ten, but about one magnetic run in fifty ended in another state."}, "notes": ["A learned potential took the relaxation's first steps, and DFT finished it. No distortion of lower symmetry was looked for, except any that an order of spins or orbitals brings, so the crystal may be unstable against one.", "The hull is built from a list of measured and predicted phases of these elements, in the same method. Most of those were relaxed by a learned potential and then loosely by DFT, which in a few left the potential's cell as it was.", "Our list of phases has no other structure of this formula, so none was compared.", "r²SCAN can make the volume of a compound of divalent Eu 5% too small.", "Going by its formulas, the lowest mixture of competing phases holds more trivalent Eu than the crystal does. r²SCAN binds that ion too weakly, and so puts the crystal too low against that mixture, by up to about 30 meV per atom.", "r²SCAN can choose the wrong magnetic order, or give one to a crystal that really has none."], "caution": "Some of these results are doubtful; see the notes after them.", "structure": {"cell": {"a": 6.981, "c": 6.664}, "sites": [["Eu", "3a", 0, 0, 0], ["Si", "3b", 0, 0, 0.5], ["F", "18h", 0.1128, 0.8872, 0.6504]], "relaxed_in": "r²SCAN", "before_relaxation": {"source": "a calculated one, made by putting other elements into a structure from the Materials Project or the Crystallography Open Database and relaxing it with the learned potential PET-OMat", "space_group": "R-3m", "cell": {"a": 7.094, "c": 6.804}, "sites": [["Eu", "3a", 0, 0, 0], ["Si", "3b", 0, 0, 0.5], ["F", "18h", 0.1123, 0.8877, 0.6498]]}}, "values": {"formation_energy_eV_per_atom": -3.747, "energy_above_hull_meV_per_atom": 0, "cohesive_energy_eV_per_atom": 5.26, "band_gap_eV": 2.25, "gap_is_direct": false, "least_direct_gap_eV": 2.26, "density_g_per_cm3": 5.21, "volume_Å3_per_atom": 11.72, "magnetic_order": "ferromagnetic", "kind_of_order_is_decided_in_this_method": false, "net_moment_μB_per_formula_unit": 7.0, "dimensions_of_bonding": 3, "is_polar": false, "nearest_neighbours_Å": {"Si–F": 1.69, "Eu–F": 2.67}, "neighbours": {"Eu": "12 F (6 at 2.67 and 6 at 2.70 Å)", "Si": "6 F at 1.69 Å [SiF₆ octahedron]", "F": "1 Si at 1.69 Å and 2 Eu at 2.67 and 2.70 Å"}, "shortest_distances_of_other_pairs_Å": {"Eu–Si": 3.33}, "lowest_mixture_of_other_formulas": [{"formula": "SiF4", "space_group": "I-43m", "share_of_atoms": 0.562, "formation_energy_eV_per_atom": -3.381, "structure_is_from": "the Materials Project"}, {"formula": "Eu5F12", "space_group": "I4/m", "share_of_atoms": 0.425, "formation_energy_eV_per_atom": -4.224, "structure_is_from": "our own calculations"}, {"formula": "Si", "share_of_atoms": 0.013}], "energy_above_that_mixture_meV_per_atom": -50}, "notes_on_the_results": {"notes": ["The lowest orders that were compared lie within 1 meV per magnetic atom of each other, so in this method the crystal would order only below about 10 K, if at all, unless other pairs of spins couple more strongly.", "Through its 12 F, Eu shares faces with 2 Si, edges with 6 Eu, and corners with 6 Si. Through its 6 F, Si shares faces with 2 Eu, and corners with 6 Eu.", "The formation energy is relative to distorted bcc Eu (antiferromagnetic in r²SCAN), diamond Si and F₂ molecules.", "The relaxed crystal is itself among the listed phases, one built by analogy with a form of BaSiF₆.", "The magnetic order is undecided, since the lowest states are too close to rank with confidence.", "The gap depends on the order: in r²SCAN and on the same k-points, another state, with opposed spins and no net moment, has a gap that is 0.18 eV wider.", "The band gap is indirect, from the zone-boundary point k = (0.5, 0, 0.5) to Γ. Both edges of the gap belong to the majority spin. The least direct gap within one spin lies at Γ. r²SCAN puts europium's filled 4f states too high, so the real gap may be much wider than r²SCAN's. Here k is in the reciprocal axes of the conventional cell."]}, "run_times": {"relaxation_and_ground_state": ["r²SCAN single point, 9 runs (spin-polarised): from 3 s (8 atoms, 128 k-points, light settings) to 14 s (16 atoms, 40 k-points, light settings) on 4 vCPUs, summing to 60 s.", "r²SCAN single point, 2 runs (spin-polarised): 14 s (16 atoms, 256 k-points) and 17 s (32 atoms, 128 k-points) on 16 vCPUs (AMD EPYC).", "r²SCAN relaxation (8 atoms, 100 k-points, spin-polarised, 6 steps): 9 s on 4 vCPUs (AMD EPYC).", "r²SCAN single point with band energies (8 atoms, 8×8×8 k-mesh, bands at 82 k-points, spin-polarised): 5 s on 16 vCPUs (AMD EPYC).", "r²SCAN single point with band energies (8 atoms, 8×8×8 k-mesh, bands at 27 k-points, spin-polarised): 19 s on 4 vCPUs (Intel Xeon).", "Together these used 15 vCPU-minutes."]}}